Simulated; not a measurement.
{"material": "amorphous SiO₂/largely crystalline HfO₂ with an oxide layer of 50% Po and 50% Th", "family": "dipole layers between amorphous silica and largely crystalline hafnia", "design": {"dopant": "Th", "codopant": "Po", "share": 50}, "added_cations_1e14_per_cm2": {"Po": 3.63, "Th": 3.63}, "method": "Learned potentials made this structure. NEP89 quenched the two films, and PET-MAD relaxed them, and then, with every mass set to 25 u, melted the middle of the stack at 5000 K, held it at 3200 K for 4.5 ps, cooled it to 1400 K in 9 ps and then to 100 K, and relaxed it. r²SCAN at 500 eV (PAW, Γ point, dipole correction) then relaxed it for up to 12 steps, towards 0.12 eV/Å. Atoms tagged 0 stayed where the potentials put them, and those tagged 2 moved as one body. The undoped stacks' and crystalline oxides' values were calculated beforehand in the DFT code, with the same PAW files. A threshold shift is the vacuum step of a blank, which is the same stack with a layer of HfO₂, less this stack's.", "check_against_measurements": "This method missed its check: for six elements, differences between mean shifts were 0.32 V off, where 0.25 was allowed and predicting no change gives 0.44. That supports a large change's direction, and not its size. The other quantities are unchecked. No measured shift was compared for Po. No measured shift was compared for Th.", "limits": "There is no silicon channel, gate metal or fixed charge, and the layer was put at the interface by hand. The potentials have no explicit long-range electrostatics. PET-MAD's energies favour large dipoles more than r²SCAN's do, so it probably exaggerates differences between layers. The slab's free faces can set its gap. The melt's height is fixed by an assumed volume for each oxide, which the added thickness mostly repeats.", "note": "This is one small glass. Its step scatters from glass to glass by 0.6 to 1.2 V, depending on the layer, so only the mean of many is a prediction. A state's shares are as the DFT code divides it among the atoms, and another division would give other shares.", "zero_of_the_shifts": "The blank only adds HfO₂ to HfO₂, which should shift nothing, yet its vacuum step lies 0.26 ± 0.05 V from that of the stack with no layer, for an unknown cause. So the zero of these shifts is unsure by about that much, and those from the blank were mostly more negative than the measured ones.", "threshold_shift_of_all_cells_V": {"mean": -0.834, "standard_error": 0.07, "cells": 127, "mean_from_the_stack_with_no_layer": -0.569}, "r2SCAN": {"vacuum_step_hafnia_less_silica_eV": -0.765, "slab_gap_eV": 3.27, "highest_filled_state_shares": {"Si": 0.0, "O": 0.95, "Hf": 0.03, "Po": 0.01, "Th": 0.01}, "lowest_empty_state_shares": {"Si": 0.03, "O": 0.48, "Hf": 0.01, "Po": 0.45, "Th": 0.03}, "threshold_shift_V": -1.067, "largest_force_left_eV_per_angstrom": 0.092, "dopants": {"Po": {"effective_coordination_number": 3.67, "oxygen_bond_angstrom": 2.091, "share_of_its_oxygens_on_Si": 0.29, "share_of_its_oxygens_on_Hf": 0.43}, "Th": {"effective_coordination_number": 6.44, "oxygen_bond_angstrom": 2.362, "share_of_its_oxygens_on_Si": 0.39, "share_of_its_oxygens_on_Hf": 0.57}}, "Si_O_Si_bridges": 42, "oxygens_on_one_Si": 12, "O_O_bonds": 0}, "structure_from_the_learned_potentials": {"cell_angstrom": [10.5, 10.5, 30.0], "elements": "Si O O O O Si O Si O O O O O O O O Si O O O O Si Si O Si Si Si Si O O O O O O O O O Si O O O Si Si O O O Si O Si Si Si Si O O Si O O O O O O O Si Si O O Si Si O Si O O Hf O O O Hf O O Hf O Hf Hf Hf O O O Hf Hf Hf O O O O O O O O O O O Hf O Hf Hf O O O Hf Hf O Hf O Hf O O O O O Hf Hf O O O O O Hf O O O O Hf Hf O Hf O O O O O O O Hf Hf O Po O O O O O Th Po O O O Th O Po O O O Th O O Th O Po", "tags": "111110011001101000000000011101110111111111001001100110110110101100000001212111111121211212121212122122221121111111212222212221112212211122221222111111111111111111111111", "positions_angstrom": [[2.48, 9.715, 11.133], [6.006, 3.922, 11.491], [9.13, 1.198, 11.523], [2.177, 8.139, 10.928], [3.916, 10.258, 10.551], [8.188, 0.898, 6.946], [1.486, 5.811, 5.297], [7.058, 0.63, 13.758], [1.806, 5.751, 9.776], [5.612, 6.841, 7.293], [10.018, 4.666, 8.556], [8.071, 3.143, 10.002], [8.939, 9.588, 16.609], [2.063, 1.444, 7.917], [8.764, 9.227, 10.5], [3.98, 1.221, 5.968], [5.26, 0.381, 6.539], [0.76, 6.857, 7.612], [5.217, 0.581, 8.139], [10.128, 4.132, 6.05], [8.543, 2.496, 7.272], [6.962, 6.324, 8.092], [1.515, 7.2, 6.206], [6.756, 0.891, 6.134], [4.861, 9.972, 9.247], [1.686, 6.6, 11.178], [9.475, 2.424, 10.502], [0.948, 9.738, 13.691], [9.312, 0.175, 5.971], [4.183, 2.864, 13.049], [8.25, 5.262, 11.553], [0.065, 6.422, 11.409], [3.102, 7.544, 6.42], [2.265, 10.129, 12.714], [5.952, 0.002, 14.798], [6.919, 7.066, 13.767], [6.262, 9.447, 9.865], [6.84, 4.039, 15.694], [1.412, 0.02, 10.225], [10.342, 1.775, 9.288], [6.631, 5.442, 9.445], [5.755, 2.975, 12.785], [1.259, 4.335, 6.01], [4.125, 8.691, 8.554], [6.509, 3.711, 14.073], [7.865, 5.227, 7.226], [2.407, 1.551, 6.286], [8.2, 1.48, 14.469], [9.821, 5.09, 11.966], [0.943, 5.465, 8.433], [9.067, 4.085, 7.305], [7.733, 9.17, 9.259], [0.526, 0.33, 14.82], [0.387, 9.993, 7.836], [8.966, 10.103, 11.843], [7.723, 9.899, 12.891], [1.448, 0.438, 5.59], [10.142, 5.004, 13.536], [0.735, 6.12, 20.823], [7.754, 7.709, 8.525], [10.239, 3.59, 11.361], [8.077, 10.421, 8.291], [7.255, 4.448, 10.574], [3.219, 3.043, 14.367], [0.643, 8.482, 5.653], [5.111, 9.277, 6.214], [0.287, 9.986, 6.213], [4.492, 8.036, 7.098], [2.027, 2.975, 5.553], [0.948, 0.635, 8.837], [1.867, 4.512, 7.513], [3.729, 1.944, 15.538], [8.468, 9.681, 23.165], [8.782, 2.624, 20.888], [4.587, 9.674, 24.651], [3.479, 2.724, 21.062], [9.95, 0.875, 20.47], [8.898, 9.684, 21.073], [6.088, 1.022, 18.713], [2.038, 6.089, 19.191], [6.314, 2.895, 16.705], [4.7, 7.951, 20.605], [0.633, 0.919, 24.262], [2.385, 9.855, 19.026], [7.352, 0.932, 22.882], [8.7, 6.097, 21.093], [0.779, 2.676, 20.871], [5.884, 0.927, 24.275], [7.323, 6.198, 19.6], [3.225, 6.165, 23.171], [3.482, 9.708, 20.997], [1.778, 9.667, 24.689], [6.943, 7.858, 16.553], [4.587, 6.168, 24.653], [3.416, 6.188, 20.975], [1.779, 6.164, 24.69], [0.806, 4.291, 18.843], [7.032, 6.18, 24.703], [1.782, 2.666, 24.689], [10.198, 2.144, 16.673], [4.637, 4.424, 22.687], [0.635, 7.917, 24.266], [4.633, 0.922, 22.69], [0.634, 4.417, 24.265], [2.154, 2.704, 19.459], [3.477, 1.076, 19.118], [4.59, 2.676, 24.644], [8.96, 0.583, 18.711], [0.015, 0.301, 17.026], [10.009, 7.835, 20.486], [5.941, 9.624, 20.418], [4.92, 0.897, 20.533], [5.939, 6.182, 21.025], [10.052, 4.364, 20.575], [9.88, 0.931, 22.678], [5.854, 7.53, 18.896], [9.884, 7.926, 22.682], [4.637, 7.916, 22.693], [9.837, 9.68, 24.636], [5.884, 4.427, 24.277], [8.47, 6.18, 23.171], [0.66, 4.53, 16.0], [7.355, 7.928, 22.885], [7.033, 2.678, 24.697], [7.03, 9.678, 24.694], [0.956, 1.05, 18.901], [4.738, 4.485, 20.582], [8.447, 7.839, 19.176], [2.106, 0.917, 22.874], [9.838, 6.175, 24.644], [3.329, 4.409, 19.099], [8.468, 2.681, 23.166], [3.223, 9.668, 23.172], [0.773, 9.351, 20.1], [9.96, 5.357, 17.294], [3.237, 7.919, 19.065], [9.882, 4.429, 22.682], [2.111, 7.916, 22.881], [7.355, 4.434, 22.887], [2.107, 4.416, 22.876], [8.746, 4.801, 18.91], [9.84, 2.677, 24.638], [5.886, 7.924, 24.28], [3.223, 2.668, 23.167], [2.431, 6.041, 12.49], [5.232, 6.019, 13.788], [4.058, 7.366, 14.809], [6.057, 4.709, 18.86], [1.899, 9.929, 17.087], [3.452, 4.593, 14.819], [5.868, 5.395, 15.777], [1.609, 6.146, 14.702], [7.115, 2.811, 18.681], [5.941, 2.751, 20.515], [0.266, 6.866, 18.493], [1.235, 8.314, 14.37], [4.596, 7.054, 17.038], [4.691, 9.525, 17.101], [3.935, 10.382, 15.423], [10.261, 9.542, 12.595], [8.389, 4.359, 16.003], [6.332, 1.506, 12.588], [10.078, 2.813, 14.633], [9.722, 6.803, 15.891], [1.702, 2.801, 13.968], [7.224, 9.558, 18.329], [2.562, 6.303, 17.085], [8.357, 8.099, 15.135]]}, "structure_after_r2SCAN": {"cell_angstrom": [10.5, 10.5, 30.0], "elements": "Si O O O O Si O Si O O O O O O O O Si O O O O Si Si O Si Si Si Si O O O O O O O O O Si O O O Si Si O O O Si O Si Si Si Si O O Si O O O O O O O Si Si O O Si Si O Si O O Hf O O O Hf O O Hf O Hf Hf Hf O O O Hf Hf Hf O O O O O O O O O O O Hf O Hf Hf O O O Hf Hf O Hf O Hf O O O O O Hf Hf O O O O O Hf O O O O Hf Hf O Hf O O O O O O O Hf Hf O Po O O O O O Th Po O O O Th O Po O O O Th O O Th O Po", "tags": "111110011001101000000000011101110111111111001001100110110110101100000001212111111121211212121212122122221121111111212222212221112212211122221222111111111111111111111111", "positions_angstrom": [[2.49, 9.712, 11.102], [5.979, 3.897, 11.4], [9.202, 1.191, 11.517], [2.199, 8.138, 10.873], [3.921, 10.269, 10.541], [8.188, 0.898, 6.946], [1.486, 5.811, 5.297], [7.045, 0.605, 13.662], [1.838, 5.743, 9.743], [5.612, 6.841, 7.293], [10.018, 4.666, 8.556], [8.07, 3.111, 9.973], [8.987, 9.5, 16.405], [2.063, 1.444, 7.917], [8.787, 9.23, 10.458], [3.98, 1.221, 5.968], [5.26, 0.381, 6.539], [0.76, 6.857, 7.612], [5.217, 0.581, 8.139], [10.128, 4.132, 6.05], [8.543, 2.496, 7.272], [6.962, 6.324, 8.092], [1.515, 7.2, 6.206], [6.756, 0.891, 6.134], [4.861, 9.972, 9.247], [1.706, 6.602, 11.126], [9.482, 2.415, 10.469], [0.964, 9.683, 13.617], [9.312, 0.175, 5.971], [4.205, 2.711, 12.958], [8.247, 5.246, 11.492], [0.077, 6.429, 11.341], [3.102, 7.544, 6.42], [2.29, 10.105, 12.68], [5.864, -0.008, 14.602], [6.904, 7.027, 13.605], [6.261, 9.438, 9.86], [6.835, 3.964, 15.544], [1.41, 0.026, 10.222], [10.336, 1.772, 9.253], [6.622, 5.433, 9.421], [5.761, 2.897, 12.662], [1.259, 4.335, 6.01], [4.125, 8.691, 8.554], [6.508, 3.662, 13.924], [7.865, 5.227, 7.226], [2.407, 1.551, 6.286], [8.162, 1.461, 14.407], [9.821, 5.099, 11.89], [0.943, 5.465, 8.433], [9.067, 4.085, 7.305], [7.729, 9.168, 9.248], [0.521, 0.319, 14.685], [0.387, 9.993, 7.836], [9.004, 10.088, 11.801], [7.771, 9.874, 12.844], [1.448, 0.438, 5.59], [10.13, 5.004, 13.454], [0.768, 5.959, 20.608], [7.754, 7.709, 8.525], [10.247, 3.597, 11.297], [8.077, 10.421, 8.291], [7.247, 4.422, 10.525], [3.218, 2.972, 14.247], [0.643, 8.482, 5.653], [5.111, 9.277, 6.214], [0.287, 9.986, 6.213], [4.492, 8.036, 7.098], [2.027, 2.975, 5.553], [0.948, 0.635, 8.837], [1.867, 4.512, 7.513], [3.621, 1.859, 15.435], [8.475, 9.522, 22.923], [8.787, 2.474, 20.641], [4.594, 9.515, 24.409], [3.495, 2.569, 20.819], [9.966, 0.726, 20.253], [8.878, 9.538, 20.79], [6.123, 0.883, 18.506], [2.083, 5.934, 18.969], [6.313, 2.828, 16.552], [4.709, 7.807, 20.385], [0.64, 0.76, 24.02], [2.398, 9.713, 18.815], [7.36, 0.773, 22.64], [8.721, 5.943, 20.862], [0.801, 2.533, 20.646], [5.891, 0.768, 24.034], [7.316, 6.037, 19.409], [3.232, 6.006, 22.929], [3.48, 9.564, 20.75], [1.785, 9.508, 24.448], [6.938, 7.857, 16.338], [4.594, 6.01, 24.411], [3.434, 6.035, 20.718], [1.786, 6.005, 24.448], [0.828, 4.16, 18.626], [7.039, 6.022, 24.462], [1.789, 2.507, 24.447], [10.192, 2.101, 16.529], [4.644, 4.265, 22.446], [0.642, 7.758, 24.024], [4.64, 0.763, 22.448], [0.641, 4.258, 24.023], [2.171, 2.559, 19.23], [3.488, 0.935, 18.881], [4.597, 2.517, 24.403], [8.957, 0.53, 18.493], [0.027, 0.253, 16.83], [10.04, 7.659, 20.238], [5.943, 9.478, 20.219], [4.934, 0.764, 20.296], [5.949, 6.036, 20.834], [10.08, 4.212, 20.353], [9.887, 0.772, 22.436], [5.879, 7.391, 18.696], [9.891, 7.767, 22.441], [4.644, 7.758, 22.451], [9.844, 9.522, 24.394], [5.891, 4.268, 24.036], [8.477, 6.021, 22.929], [0.668, 4.441, 15.84], [7.362, 7.77, 22.643], [7.04, 2.519, 24.456], [7.037, 9.519, 24.453], [0.968, 0.897, 18.702], [4.762, 4.322, 20.347], [8.476, 7.637, 18.921], [2.113, 0.758, 22.632], [9.846, 6.016, 24.402], [3.356, 4.25, 18.858], [8.475, 2.522, 22.925], [3.23, 9.509, 22.93], [0.776, 9.209, 19.881], [9.95, 5.236, 17.13], [3.254, 7.783, 18.836], [9.889, 4.27, 22.44], [2.118, 7.757, 22.639], [7.362, 4.275, 22.645], [2.114, 4.258, 22.634], [8.75, 4.63, 18.71], [9.848, 2.518, 24.396], [5.893, 7.765, 24.038], [3.23, 2.51, 22.925], [2.473, 6.02, 12.401], [5.249, 5.953, 13.638], [4.085, 7.31, 14.61], [6.091, 4.544, 18.685], [1.942, 9.875, 16.853], [3.514, 4.516, 14.679], [5.913, 5.353, 15.609], [1.651, 6.062, 14.602], [7.174, 2.648, 18.497], [5.973, 2.6, 20.31], [0.299, 6.741, 18.312], [1.26, 8.278, 14.311], [4.634, 7.02, 16.829], [4.663, 9.44, 16.929], [3.883, 10.317, 15.303], [10.292, 9.467, 12.513], [8.391, 4.276, 15.84], [6.416, 1.47, 12.417], [10.086, 2.776, 14.482], [9.694, 6.72, 15.775], [1.706, 2.806, 13.783], [7.296, 9.432, 18.205], [2.587, 6.224, 16.868], [8.386, 8.022, 14.973]]}, "run_times": ["melt and quench of 2 cells with the learned potential PET-MAD, 64 runs (168 atoms): 4,283 to 6,099 s each on 4 vCPUs (AMD EPYC).", "r²SCAN relaxation, 128 runs (168 atoms): 510 to 3,477 s each on 16 vCPUs (AMD EPYC, Intel Xeon).", "HSE06 single point, 4 runs (168 atoms): 760 to 1,526 s each on 16 vCPUs (AMD EPYC, Intel Xeon)."]}